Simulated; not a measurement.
{"title": "On fluorinated α-Al₂O₃(0001), with 10.2 F per nm², one Al atom takes 1 C₂H₅ in exchange for the surface's halide", "sort": "ligand exchange", "process": "A model of a step in thermal atomic layer etching. Materials and reagents are varied systematically, so this pair needn't be a known or workable etch.", "surface": "fluorinated α-Al₂O₃(0001), with 10.2 F per nm². The reacting atom is one of the top Al atoms, chosen for its bonds to F. As prepared it has 2 O and 2 F as neighbours, of which 1 F is terminal. But the starting surface here is a rebuilt form that a search found, 0.97 eV below the prepared one in r²SCAN+rVV10, in which the Al atom has moved 5.5 Å and has 3 F and 3 O as neighbours.", "notation": "Each energy is that of its equation's right side less the left, so it's negative where energy is released. What isn't in square brackets is a gas.", "series": [{"series": "On fluorides and fluorinated surfaces, a metal atom takes 1 C₂H₅ in exchange for the surface's halide", "what_changes": "the surface", "here": "fluorinated α-Al₂O₃(0001), with 10.2 F per nm²"}, {"series": "On surfaces of Al₂O₃ that end in a halide, a metal atom takes 1 C₂H₅ in exchange for the surface's halide", "what_changes": "the face or the site", "here": "fluorinated α-Al₂O₃(0001), with 10.2 F per nm²"}, {"series": "On fluorinated α-Al₂O₃(0001), with 10.2 F per nm², one Al atom takes 1 of an anionic ligand in exchange for the surface's halide", "what_changes": "the ligand", "here": "C₂H₅"}, {"series": "On fluorinated α-Al₂O₃(0001), with 10.2 F per nm², one Al atom takes one C₂H₅ after another", "what_changes": "their number", "here": 1}], "method": {"slab": "The slab was cut from the bulk crystal, with 4 Al–O₃–Al layers, of which the lowest is held. Some of the top layer's O were each exchanged for two F, at places that were sought with the learned potential PET-MAD and ranked in r²SCAN+rVV10. Its back has the same ending, which is held too. For this record DFT relaxed all but the 42 held atoms of the slab's 154 (Al₅₆O₇₀F₂₈), in a periodic cell of 12.58 by 12.58 Å at 120° (1.37 nm²) that is 30 Å high.", "dft": "Plane-wave PAW DFT in our DFT code, with a cutoff of 570 eV (around which the plane waves fade out), the Γ point alone, Gaussian smearing of 0.02 eV and a dipole correction. Each gas is one molecule in a box, at the same cutoff. Structures were converged on r²SCAN+rVV10's own forces, to 0.03 eV/Å unless a doubt says otherwise, by our optimiser, in which a learned potential only chooses the next point. Each energy is then a single point with a search for lower electronic states, magnetic ones included. The values in HSE06-D3(BJ), rev-vdW-DF2, RPBE and ωB97M-V are such single points on r²SCAN+rVV10's structures, and not those methods' own minima or saddles. RPBE has no dispersion term, so can put a state that dispersion binds, as it does a large adsorbed molecule, far too high.", "search": "Each changed surface was searched with the potential PET-MAD-S 1.6, learned from r²SCAN without spin, with D3(BJ) added, in 432 to 672 relaxations from random starts, short hot dynamics, ligands placed anew and hops of anions. Only forms in which every ligand is whole and bonded to the reacting atom, and no other metal atom has moved by over 1.6 Å, were counted. Those counts include a deeper search, from new starts and with more moves of anions, for the starting surface, the surface with 1 C₂H₅ on its Al atom and 1 F fewer and the surface without its Al atom and 3 F. The prepared surface stays the start unless DFT puts another form over 0.1 eV lower. A further search began from a form of the state before that DFT had relaxed. The vacancy was also searched without the limit on moves, which found nothing over 0.1 eV below the given form. More starts were then made from these states' forms and their relatives' (with other ligands, or more or fewer, on this slab or a like one), and most were first relaxed and ranked with a second learned potential. Such a start led DFT to the given form of [the starting surface] and [the surface without its Al atom and 3 F]. This record's counts and times leave out that ranking, and the starts that weren't kept. Molecules' shapes and spins were searched with the learned potential OrbMol-v2. DFT relaxed the lowest one or few of each, and its own lowest is given. A lower form may exist."}, "known_errors": ["This sort missed our check against the temperatures at which chlorosilanes and TiCl₄ begin to etch fluoride powders, which tests only an order. Over 17 cases, the energy of an atom's whole removal from one flat face in r²SCAN+rVV10 put 28 of 38 like pairs (74%) in the measured order, where the mark was 75% and chance gives 50%. Those cases rest on seven slabs, and no other ligand or sort of surface was tested.", "A search with twice the effort and another seed led DFT to a form of one of the changed surfaces over 0.1 eV lower in 11 of 46 repeated cases (by up to 1.33 eV). Those repeats were made without any deeper search. On halides, slabs with 1.5 to 2.1 times the atoms changed 12 cases' energies by 0.076 eV on average (2.1% of their mean size), and by at most 0.22. VASP, on the same structures and where it found the same total moments, changed 26 cases' energies by 0.035 eV on average (1.3% of their mean size), and by at most 0.18. A finer k-mesh changed 24 cases' energies by 0.007 eV on average (0.2% of their mean size), and by at most 0.08.", "With two or more ligands on the atom, one search alone can miss a far lower form. ", "Molecules and crystals passed our check of the changes between like cases, against measured or tabulated enthalpies, which include the vibrations that these energies lack. r²SCAN+rVV10's mean errors, with their shares of the enthalpies' mean size, were 0.17 eV (5%) for 19 sublimations of halides, 0.10 eV (9%) for 13 gaseous dimers and adducts, 0.31 eV (33%) for 9 gas reactions that each exchange two to four F for Cl (half of it from InF₃ alone) and 0.33 eV (35%) for 4 reactions that form gaseous acetylacetonates. In the first two groups its values mostly lie above the enthalpies. On r²SCAN+rVV10's structures the four shares were 4, 8, 50 and 52% in HSE06-D3(BJ); 11, 10, 39 and 46% in rev-vdW-DF2; 43, 42, 41 and 53% in RPBE; 4, 5, 35 and 24% in ωB97M-V.", "Energies are electronic ones, extrapolated to no smearing, with no zero-point, thermal or entropy terms and no spin–orbit coupling. They hold for this slab and coverage, and the slab's size wasn't varied for this case.", "These are differences between minima. No barrier was calculated, nor any decomposition of the ligands, and each gas is the one written molecule, though some would condense or form larger ones."], "values": [{"quantity": "energy to take up the last ligand from its acid", "definition": "[the starting surface] + C₂H₆ → [the surface with 1 C₂H₅ on its Al atom and 1 F fewer] + HF", "eV": {"r²SCAN+rVV10": 2.21, "HSE06-D3(BJ)": 1.92, "rev-vdW-DF2": 1.97, "RPBE": 1.99, "ωB97M-V": 2.1}, "agreement": "The 4 methods with dispersion agree on the sign, and span 0.29 eV, or 13% of r²SCAN+rVV10's value. RPBE, without dispersion, has the same sign as r²SCAN+rVV10."}, {"quantity": "energy for the atom to leave with its ligands", "definition": "[the surface with 1 C₂H₅ on its Al atom and 1 F fewer] → [the surface without its Al atom and 3 F] + AlF₂(C₂H₅)", "eV": {"r²SCAN+rVV10": 4.12, "HSE06-D3(BJ)": 4.1, "rev-vdW-DF2": 3.68, "RPBE": 2.62, "ωB97M-V": 3.99}, "agreement": "The 4 methods with dispersion agree on the sign, and span 0.44 eV, or 11% of r²SCAN+rVV10's value. RPBE, without dispersion, has the same sign as r²SCAN+rVV10."}, {"quantity": "energy for the atom to leave as its plain halide", "definition": "[the starting surface] → [the surface without its Al atom and 3 F] + AlF₃", "eV": {"r²SCAN+rVV10": 4.46, "HSE06-D3(BJ)": 4.29, "rev-vdW-DF2": 3.89, "RPBE": 2.86, "ωB97M-V": 4.3}, "agreement": "The 4 methods with dispersion agree on the sign, and span 0.57 eV, or 13% of r²SCAN+rVV10's value. RPBE, without dispersion, has the same sign as r²SCAN+rVV10."}, {"quantity": "energy of the whole removal from this site", "definition": "[the starting surface] + C₂H₆ → [the surface without its Al atom and 3 F] + AlF₂(C₂H₅) + HF", "eV": {"r²SCAN+rVV10": 6.32, "HSE06-D3(BJ)": 6.02, "rev-vdW-DF2": 5.65, "RPBE": 4.61, "ωB97M-V": 6.1}, "agreement": "The 4 methods with dispersion agree on the sign, and span 0.67 eV, or 11% of r²SCAN+rVV10's value. RPBE, without dispersion, has the same sign as r²SCAN+rVV10."}, {"quantity": "dimerisation energy of the product", "definition": "2 AlF₂(C₂H₅) → (AlF₂(C₂H₅))₂", "eV": {"r²SCAN+rVV10": -2.17, "HSE06-D3(BJ)": -2.0, "rev-vdW-DF2": -1.84, "RPBE": -1.44, "ωB97M-V": -2.04}, "agreement": "The 4 methods with dispersion agree on the sign, and span 0.33 eV, or 15% of r²SCAN+rVV10's value. RPBE, without dispersion, has the same sign as r²SCAN+rVV10."}, {"quantity": "energy to take up the last ligand from another reagent", "definition": "[the starting surface] + Zn(C₂H₅)₂ → [the surface with 1 C₂H₅ on its Al atom and 1 F fewer] + ZnF(C₂H₅)", "eV": {"r²SCAN+rVV10": 0.89, "HSE06-D3(BJ)": 0.7, "rev-vdW-DF2": 0.7, "RPBE": 0.71, "ωB97M-V": 0.84}, "agreement": "The 4 methods with dispersion agree on the sign, and span 0.19 eV, or 21% of r²SCAN+rVV10's value. RPBE, without dispersion, has the same sign as r²SCAN+rVV10."}, {"quantity": "energy of the whole removal from this site by that reagent", "definition": "[the starting surface] + Zn(C₂H₅)₂ → [the surface without its Al atom and 3 F] + AlF₂(C₂H₅) + ZnF(C₂H₅)", "eV": {"r²SCAN+rVV10": 5.01, "HSE06-D3(BJ)": 4.8, "rev-vdW-DF2": 4.38, "RPBE": 3.32, "ωB97M-V": 4.83}, "agreement": "The 4 methods with dispersion agree on the sign, and span 0.63 eV, or 13% of r²SCAN+rVV10's value. RPBE, without dispersion, has the same sign as r²SCAN+rVV10."}], "notes": ["In the search for the surface with 1 C₂H₅ on its Al atom and 1 F fewer, the learned potential met a form 0.22 eV below its own lowest, in which a ligand was no longer bonded to the reacting atom, and which DFT didn't calculate. That form was passed over, so the state may be metastable.", "With 1 C₂H₅, 1 of the surface's own F has gone to a new site, and that state's energy includes this, on which the methods can differ much."], "states": {"about": "All of these are r²SCAN+rVV10's, unless a key names another method. An atom's number is its place in the cell, and a bonded neighbour is any atom within about 1.3 times the sum of the covalent radii. A slab's gap and edges are those of the whole thin slab at its k-points, surface states and underside included, so they aren't the material's own. Where a molecule has no bound empty level, its LUMO is a state of its box. The dipole is the whole cell's, and is positive where its positive end is on top. Numbers differ from state to state. Positions are those of the reacting atom, its ligands and their bonded neighbours, or of the atoms around a vacancy, with the vacuum along +z.", "each": [{"state": "the starting surface", "formula": "Al₅₆O₇₀F₂₈", "other_starts_relaxed_by_dft_lie_higher_by_eV": [0.2, 0.27, 0.4, 0.97], "bonded_neighbours_Å": {"Al144": "F136 1.73, F149 1.85, F150 1.91, O127 1.89, O125 1.92, O121 1.93"}, "bonds_that_tie_it_to_the_surface_Å": {"Al144": [1.73, 1.85, 1.89, 1.91, 1.92, 1.93]}, "bader_charges_e": {"Al144": 2.62}, "gap_eV": {"r²SCAN+rVV10": 5.84, "HSE06-D3(BJ)": 6.89}, "band_edges_from_the_vacuum_eV": {"r²SCAN+rVV10": {"highest_filled": -8.89, "lowest_empty": -3.05}, "HSE06-D3(BJ)": {"highest_filled": -9.8, "lowest_empty": -2.9}}, "dipole_e_Å": 0.89, "positions_Å": "O121 10.51 3.51 14.92; O125 9.64 1.13 14.73; O127 12.09 1.51 14.76; F136 9.49 2.67 16.96; Al144 10.77 1.96 16.04; F149 10.54 0.27 16.77; F150 12.40 2.51 16.88"}, {"state": "the surface with 1 C₂H₅ on its Al atom and 1 F fewer", "formula": "Al₅₆C₂H₅O₇₀F₂₇", "other_starts_relaxed_by_dft_lie_higher_by_eV": [0.14, 0.14, 0.19, 0.52, 0.52], "bonded_neighbours_Å": {"Al144": "O127 1.82, O125 1.95, O121 2.07, C154 1.93, F152 1.98"}, "bonds_that_tie_it_to_the_surface_Å": {"Al144": [1.82, 1.95, 1.98, 2.07]}, "ligands'_bonds_to_metal_atoms_Å": ["C₂H₅: C154–Al144 1.93"], "rise_from_its_starting_place_Å": 0.12, "bader_charges_e": {"Al144": 2.48, "C154": -0.74, "sum over the ligands": -0.67}, "gap_eV": {"r²SCAN+rVV10": 5.03, "HSE06-D3(BJ)": 5.87}, "band_edges_from_the_vacuum_eV": {"r²SCAN+rVV10": {"highest_filled": -7.86, "lowest_empty": -2.83}, "HSE06-D3(BJ)": {"highest_filled": -8.52, "lowest_empty": -2.65}}, "dipole_e_Å": 0.7, "positions_Å": "O121 10.50 3.46 14.88; O125 9.65 1.14 14.79; O127 12.21 1.41 15.05; Al144 10.84 1.86 16.15; F152 10.33 0.08 16.84; C154 11.09 2.69 17.88; C155 11.85 4.02 17.88; H156 11.65 1.94 18.45; H157 10.13 2.81 18.39; H158 11.29 4.81 17.37; H159 12.83 3.94 17.40; H160 12.03 4.38 18.89"}, {"state": "C₂H₆", "formula": "C₂H₆", "bonded_neighbours_Å": {"H1": "C2 1.09"}, "bader_charges_e": {"H1": -0.02, "C2": 0.06}}, {"state": "HF", "formula": "HF", "bonded_neighbours_Å": {"H1": "F2 0.92"}, "bader_charges_e": {"H1": 0.72, "F2": -0.72}}, {"state": "the surface without its Al atom and 3 F", "formula": "Al₅₅O₇₀F₂₅", "other_starts_relaxed_by_dft_lie_higher_by_eV": [0.55, 0.56, 0.66, 0.76, 0.76, 0.93], "bonded_neighbours_Å": {"O125": "Al143 1.69, Al119 1.81, Al106 1.92", "O127": "Al144 1.74, Al113 1.78, Al106 1.87", "O121": "Al141 1.74, Al117 1.78, Al106 1.86", "Al141": "F147 1.64, F134 1.88, O133 1.74, O121 1.74", "Al143": "O125 1.69, O120 1.70, O129 1.71", "F148": "Al144 1.64", "Al119": "O133 1.77, O125 1.81, O88 1.90, O101 1.94, O98 2.00, F136 1.81", "F136": "Al119 1.81, Al110 1.83"}, "gap_eV": {"r²SCAN+rVV10": 5.66, "HSE06-D3(BJ)": 6.65}, "dipole_e_Å": 0.97, "positions_Å": "Al119 8.04 1.61 13.92; O121 10.47 3.60 14.77; O125 9.54 1.13 14.81; O127 12.18 1.55 14.78; F136 6.96 0.37 14.67; Al141 8.96 3.99 15.53; Al143 9.84 -0.53 15.00; F148 13.44 2.67 17.14"}, {"state": "AlF₂(C₂H₅)", "formula": "AlC₂H₅F₂", "bonded_neighbours_Å": {"Al1": "F3 1.64, F2 1.64, C4 1.93"}, "bader_charges_e": {"Al1": 2.48, "F2": -0.88, "F3": -0.89, "C4": -0.73}, "homo_lumo_gap_eV": {"r²SCAN+rVV10": 6.34, "HSE06-D3(BJ)": 6.93}, "positions_Å": "Al1 7.35 7.19 7.50; F2 8.17 7.42 6.09; F3 6.20 6.01 7.50; C4 7.72 8.26 9.07; C5 8.85 9.29 8.90; H6 7.95 7.57 9.89; H7 6.79 8.75 9.37; H8 8.62 10.00 8.11; H9 9.79 8.82 8.64; H10 9.01 9.86 9.82"}, {"state": "AlF₃", "formula": "AlF₃", "bonded_neighbours_Å": {"Al1": "F4 1.63, F3 1.63, F2 1.63"}, "bader_charges_e": {"Al1": 2.6, "F4": -0.87}}, {"state": "(AlF₂(C₂H₅))₂", "formula": "Al₂C₄H₁₀F₄", "other_starts_relaxed_by_dft_lie_higher_by_eV": [0.05], "bonded_neighbours_Å": {"Al1": "F3 1.65, F12 1.81, F2 1.81, C4 1.93", "Al11": "F13 1.65, F2 1.81, F12 1.81, C14 1.93"}, "bader_charges_e": {"Al1": 2.52, "Al11": 2.52, "F13": -0.88, "C14": -0.72}}, {"state": "Zn(C₂H₅)₂", "formula": "ZnC₄H₁₀", "bonded_neighbours_Å": {"Zn1": "C2 1.93, C9 1.93"}, "bader_charges_e": {"Zn1": 0.78, "C9": -0.31}}, {"state": "ZnF(C₂H₅)", "formula": "ZnC₂H₅F", "bonded_neighbours_Å": {"Zn1": "F2 1.74, C3 1.90"}, "bader_charges_e": {"Zn1": 0.99, "F2": -0.72, "C3": -0.27}}]}, "run_times": ["r²SCAN+rVV10 relaxation in our DFT code, with the learned potential PET-MAD choosing the steps, 27 runs (150 to 160 atoms): 70 to 509 s each on 16 vCPUs (AMD EPYC, AMD EPYC 9755, Intel Xeon, Intel Xeon 6975P-C).", "r²SCAN+rVV10 single point in our DFT code, with a search for lower electronic states, 26 runs (150 to 160 atoms): 54 to 244 s each on 16 vCPUs (AMD EPYC, AMD EPYC 9755, Intel Xeon, Intel Xeon 6975P-C).", "search for low forms with the learned potential PET-MAD and D3(BJ), 9 runs (150 to 160 atoms): 1,227 to 7,473 s each on 16 vCPUs (AMD EPYC, Intel Xeon).", "search for low forms with the learned potential PET-MAD and D3(BJ), 2 runs (154 atoms): 2,964 to 3,187 s each on 32 vCPUs (AMD EPYC, Intel Xeon).", "rev-vdW-DF2 single point in our DFT code, with a search for lower electronic states, 4 runs (150 to 160 atoms): 95 to 124 s each on 16 vCPUs (AMD EPYC 9755, Intel Xeon).", "RPBE single point in our DFT code, with a search for lower electronic states, 4 runs (150 to 160 atoms): 36 to 79 s each on 16 vCPUs (AMD EPYC, AMD EPYC 9755).", "HSE06-D3(BJ) single point in our DFT code, with a search for lower electronic states, 4 runs (150 to 160 atoms): 13 to 21 s each on one H100.", "ωB97M-V single point in our DFT code, with a search for lower electronic states, 4 runs (150 to 160 atoms): 32 to 36 s each on one H100.", "search for a molecule's low forms with the learned potential OrbMol-v2, 7 runs (2 to 19 atoms): 11 to 112 s each on 8 vCPUs (AMD EPYC, Intel Xeon).", "r²SCAN+rVV10 relaxation of a molecule in our DFT code, with the learned potential OrbMol-v2 choosing the steps, 8 runs (2 to 20 atoms): 12 to 77 s each on 16 vCPUs (AMD EPYC, Intel Xeon).", "r²SCAN+rVV10 single point of a molecule in our DFT code, with a search for lower electronic states, 6 runs (2 to 15 atoms): 29 to 118 s each on 8 vCPUs (AMD EPYC, AMD EPYC 9755).", "rev-vdW-DF2 single point of a molecule in our DFT code, with a search for lower electronic states, 6 runs (2 to 15 atoms): 18 to 62 s each on 8 vCPUs (AMD EPYC, AMD EPYC 9755).", "RPBE single point of a molecule in our DFT code, with a search for lower electronic states, 6 runs (2 to 15 atoms): 9 to 29 s each on 8 vCPUs (AMD EPYC, AMD EPYC 9755).", "HSE06-D3(BJ) single point of a molecule in our DFT code, with a search for lower electronic states, 4 runs (2 to 10 atoms): 19 to 85 s each on 8 vCPUs (AMD EPYC, AMD EPYC 9755).", "ωB97M-V single point of a molecule in our DFT code, with a search for lower electronic states, 3 runs (2 to 8 atoms): 63 to 66 s each on 8 vCPUs (AMD EPYC).", "a run of our DFT code that needed more memory (10 atoms): 163 s on 8 vCPUs (Intel Xeon).", "ωB97M-V single point of a molecule in our DFT code, with a search for lower electronic states, 2 runs (10 to 20 atoms): 92 to 165 s each on 16 vCPUs (Intel Xeon).", "r²SCAN+rVV10 single point of a molecule in our DFT code, with a search for lower electronic states, 2 runs (20 atoms): 68 s each on 16 vCPUs (Intel Xeon).", "rev-vdW-DF2 single point of a molecule in our DFT code, with a search for lower electronic states (20 atoms): 33 s on 16 vCPUs (AMD EPYC).", "RPBE single point of a molecule in our DFT code, with a search for lower electronic states (20 atoms): 18 s on 16 vCPUs (AMD EPYC).", "HSE06-D3(BJ) single point of a molecule in our DFT code, with a search for lower electronic states (20 atoms): 99 s on 16 vCPUs (AMD EPYC 9755).", "HSE06-D3(BJ) single point of a molecule in our DFT code, with a search for lower electronic states, 2 runs (9 to 15 atoms): 10 to 13 s each on one H200.", "ωB97M-V single point of a molecule in our DFT code, with a search for lower electronic states, 2 runs (9 to 15 atoms): 15 to 20 s each on one H200."]}